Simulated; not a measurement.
{"formula": "Tl2ReBr4Cl2", "space_group": "C2/m", "property": "Bader charges", "method": {"name": "r²SCAN+rVV10, with Bader's analysis of the density", "program": "our DFT code", "known_error": "In our tests on over 100 crystals, our DFT code's and VASP's mean charges of an element differed by 0.01 e in the median, and by about 0.3 e at most, in perchlorates, where our DFT code's match a calculation with all the electrons."}, "notes": ["A Bader charge is not an oxidation state: in a salt it's usually smaller, and in an alloy it also counts how the atoms share the space.", "Our own script averages the atoms' charges, and gives any maximum of the density on a bond between two like atoms of a non-metal or metalloid to those atoms.", "The values leave out spin–orbit coupling.", "The remaining notes are on the crystal's structure and ground state.", "Without a U, the gap in r²SCAN+rVV10 of a compound with moments on an open d shell can be several times too narrow.", "With spin–orbit coupling a gap in r²SCAN+rVV10 is usually too narrow, so it needn't be nearer the real one than the gap without.", "The magnetic orders were compared without spin–orbit coupling, which is strong on Re, and can change which is lowest.", "r²SCAN+rVV10 can choose the wrong magnetic order, or give one to a crystal that really has none."], "structure": {"cell": {"a": 12.024, "b": 7.243, "c": 7.376, "beta": 127.24}, "sites": [["Tl", "4i", 0.2488, 0, 0.7277], ["Re", "2a", 0, 0, 0], ["Br", "8j", 0.0227, 0.2444, 0.7822], ["Cl", "4i", 0.2436, 0, 0.2805]], "relaxed_in": "r²SCAN+rVV10", "starting_structure": "a calculated one from the Alexandria database"}, "values": {"mean_charges_e": {"Tl": 0.75, "Re": 1.59, "Br": -0.49, "Cl": -0.58}, "mean_basin_volumes_Å3": {"Tl": 30.1, "Re": 14.2, "Br": 31.6, "Cl": 27.3}}, "ground_state": {"method": "r²SCAN+rVV10", "program": "our DFT code", "energy_above_hull_meV_per_atom": 0, "magnetic_order": "antiferromagnetic"}, "run_times": {"this_property": ["Our DFT code, r²SCAN+rVV10 single point with Bader charges (18 atoms, 72 k-points, spin-polarised): 33 s on 16 vCPUs (Intel Xeon)."]}}